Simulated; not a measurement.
{"formula": "Fe2Ni6Cu", "space_group": "C2/m", "property": "magnetic moments under pressure", "method": {"name": "r²SCAN, from cells of slightly less and more volume with the shape and atoms relaxed, at 0 K", "program": "dft", "known_error": "In our tests of r²SCAN on three strongly magnetic metals, the net moment's fall with pressure was within 12% of the measured one in two of them, but three times too small in YFe₂, and in 29 crystals whose d ln m/d ln V was 1 or more, another meta-GGA found no magnetic order in half, and typically differed by a factor of two in the rest."}, "notes": ["The remaining notes are on the crystal's structure and ground state.", "r²SCAN puts the magnetic metals Cr, Fe and Co too low in energy beside many of their compounds, so one that has been made can seem unstable, most of all where that element is among its competing phases.", "r²SCAN can give a metal moments that are too large, or that the real one lacks, and can choose the wrong order."], "values": {"log_moment_slope_with_log_volume": 0.52, "hydrostatic_bulk_modulus_GPa": 203}, "structure": {"cell": {"a": 7.775, "b": 3.554, "c": 7.429, "beta": 107.12}, "sites": [["Fe", "4i", 0.3277, 0, 0.7752], ["Ni", "4i", 0.0028, 0, 0.3366], ["Ni", "4i", 0.3351, 0, 0.4468], ["Ni", "4i", 0.3356, 0, 0.1127], ["Cu", "2a", 0, 0, 0]], "relaxed_in": "r²SCAN", "starting_structure": "a calculated one from the Alexandria database"}, "ground_state": {"method": "r²SCAN", "program": "dft", "energy_above_hull_meV_per_atom": 60, "magnetic_order": "ferromagnetic"}, "notes_on_the_results": {"notes": ["With 2% less and more volume (steps of 0.02 in ln V), and the shape and atoms relaxed, in the same magnetic order, the pressure changes by +4.27 and −3.86 GPa, which is a bulk modulus of 203 GPa. Each 1% of volume changes a by 0.31%, b by 0.35% and c by 0.33%, and the angles too.", "The integral of the spin density's size, which is 1.31 μB per atom, changes by −1.01% when squeezed and by +1.08% when stretched, so d ln m/d ln V is 0.52. The net moment changes by −0.078 and +0.088 μB per formula unit."]}, "run_times": {"this_property": ["r²SCAN relaxation in a fixed cell, 9 runs (9 atoms, 960 k-points, spin-polarised): from 24 s to 87 s (both of those: 3 steps) on 16 vCPUs, summing to 8.0 min."]}}